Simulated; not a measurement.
{"formula": "CoPdAs", "space_group": "P4/nmm", "property": "electric field gradients and quadrupole couplings", "method": {"name": "r²SCAN", "program": "dft", "known_error": "In our tests on 74 crystals, 83 quadrupole couplings of various elements lay typically 10% from the measured ones, and within 25% four times in five, though small ones can be far off."}, "notes": ["The gradients are for atoms at rest. Vzz is the tensor's principal value of largest size. A coupling is the size of eQVzz/h, for the isotope's tabulated quadrupole moment Q (Stone, IAEA, INDC(NDS)-0833, 2021)."], "caution": "Some of these results are doubtful; see the notes after them.", "values": {"sites": {"Co": {"Vzz_1e21_V_per_m2": -1.21, "asymmetry": 0.0, "isotope": "59Co", "quadrupole_coupling_size_MHz": 12.3, "highest_NQR_line_MHz": 2.64}, "Pd": {"Vzz_1e21_V_per_m2": null}, "As": {"Vzz_1e21_V_per_m2": -4.49, "asymmetry": 0.0, "Vzz_axis": "along c (towards a neighbouring Pd)", "isotope": "75As", "quadrupole_coupling_size_MHz": 33.7, "highest_NQR_line_MHz": 16.9}}}, "structure": {"origin_choice": 2, "cell": {"a": 3.682, "c": 6.063}, "sites": [["Co", "2a", 0.75, 0.25, 0], ["Pd", "2c", 0.25, 0.25, 0.3675], ["As", "2c", 0.25, 0.25, 0.7713]], "relaxed_in": "r²SCAN", "starting_structure": "a calculated one from the Open Quantum Materials Database"}, "ground_state": {"method": "r²SCAN", "program": "dft", "energy_above_hull_meV_per_atom": 0, "magnetic_order": "none"}, "notes_on_the_results": {"notes": ["In 10²¹ V/m², Vzz comes out as −3.4 (asymmetry 0.00) at Pd. That isn't given as a value, since it's what is left of large parts that cancel, on which our codes have disagreed.", "By Löwdin's projections, As's p orbital along the axis of Vzz holds 1.25 electrons, and the two across it 1.20 each on average. These counts move charge from anions to cations, so they compare only between sites with like neighbours, and to about 0.03 electron. In our tests an imbalance of under 0.2 electron followed the gradient poorly.", "At Co, a coarser mesh of k-points may change the gradient by up to a quarter, or by 0.04 × 10²¹ V/m² where it is small.", "The remaining notes are on the crystal's structure and ground state.", "Learned potentials relaxed some other structures of this formula and put them higher, and DFT didn't calculate them, so one may still be lower."]}, "run_times": {"this_property": ["r²SCAN single point with electric field gradients (6 atoms, 4,608 k-points): 14 s on 16 vCPUs (AMD EPYC).", "r²SCAN single point with electric field gradients (6 atoms, 2,268 k-points): 22 s on 4 vCPUs (AMD EPYC).", "r²SCAN single point (6 atoms, 1,024 k-points): 18 s on 4 vCPUs (AMD EPYC).", "Together these used 6.4 vCPU-minutes."]}}